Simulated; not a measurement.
{"formula": "Mg6Rh5", "space_group": "Immm", "property": "orbital make-up of the electronic states", "method": {"name": "r²SCAN, with Löwdin's projections of the states", "program": "our DFT code", "known_error": "In our tests on 61 crystals, our DFT code and VASP agreed within 0.05 eV on a centre and 1 point on a share nine times in ten, but another choice of orbitals often changes a share by 10 to 60% of itself, and typically moves a centre by 0.1 eV, or by 0.3 for an early metal's d and 0.7 for a metal's p."}, "notes": ["Our DFT code projects the states on free atoms' orbitals, made orthogonal by Löwdin's method, and our own script averages over energy, so counts and shares are approximate.", "A shell's centre is the mean energy of the middle 80% of its filled states, over all its element's atoms, and its marks are the means around their 10% and 90% points. Its count includes its share of the bonds, so a formally empty shell has one too.", "Energies are from the Fermi level, and states are counted down to −12 eV. A shell may have gaps between its marks, so its centre is a mean and needn't be a level. Weight in a distant band can pull a mark far out, and the centre too.", "Densities of states are of both spins, and are converged to about 5%, except beside narrow peaks and in dips. Those at the Fermi level are averaged over about 0.1 eV, so beside a steep edge they take in its tail.", "The rest of the states lies in shells that aren't named, such as most elements' outer s, or in no orbital, as between the atoms. Most metals' empty p shells aren't projected on, so their neighbours' counts and shares take in part of that weight."], "values": {"filled_shells": {"Rh 4d": {"electrons_per_atom": 8.9, "centre_eV": -1.75, "lower_mark_eV": -3.2, "upper_mark_eV": -0.6}}, "states_at_the_fermi_level_per_eV_per_atom": 0.46, "mean_states_per_eV_per_atom_in_ranges_from_the_fermi_level": {"−1.5 to 0 eV": 1.36, "−0.3 to 0 eV": 0.49, "0 to 0.3 eV": 0.42, "0 to 1.5 eV": 0.3}, "shares_at_the_fermi_level_percent": {"Rh 4d": 63, "the rest": 37}, "states_at_the_fermi_level_per_eV_per_atom_of_its_element": {"Rh 4d": 0.63}}, "structure": {"cell": {"a": 4.36, "b": 6.197, "c": 13.034}, "sites": [["Mg", "4g", 0, 0.2549, 0], ["Mg", "8l", 0, 0.247, 0.3359], ["Rh", "2b", 0, 0.5, 0.5], ["Rh", "4i", 0, 0, 0.1643], ["Rh", "4j", 0.5, 0, 0.3293]], "relaxed_in": "r²SCAN", "starting_structure": "a calculated one from the Alexandria database"}, "ground_state": {"method": "r²SCAN", "program": "our DFT code", "energy_above_hull_meV_per_atom": 48, "magnetic_order": "none"}, "notes_on_the_results": {"notes": ["Within 1.5 eV of the Fermi level the density of states, per eV and atom and averaged over about 0.1 eV, is highest (2.04) at −1.10 eV. It stays above half of that from −1.83 to −0.38 eV, which reaches beyond those 1.5 eV. Within 1.5 eV of the Fermi level it is lowest (0.22) at +0.85 eV."]}, "run_times": {"this_property": ["Our DFT code, r²SCAN single point with density of states (11 atoms, 9×9×9 k-mesh, 16×16×16 k-mesh for the density of states): 49 s on 16 vCPUs (AMD EPYC)."]}}